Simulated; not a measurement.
{"formula": "MnSb2O6", "space_group": "P-31m", "property": "surface energy and band edges", "of": {"face": "(1 0 -1 2)", "termination": "O, with Sb at 0.26 Å beneath it as cut"}, "method": {"name": "r²SCAN+U (U = 1.7 eV on Mn) on a slab, with HSE06 for the band edges that are marked so", "program": "dft", "known_error": "Magnets with a gap are untested, and on ten faces of other crystals ionisation energies were on average 0.8 eV too low in r²SCAN and 0.4 eV off in HSE06, and up to 1.7 and 1.1 too low. No slab in those tests had a U."}, "notes": ["The slab was started in the crystal's magnetic order, and no other was tried at the face.", "The band edges are the crystal's own, and leave out the face's states in the gap.", "The moments are sizes, for each element's outermost atoms, however deep those lie. Each is within a sphere whose radius is about 0.4 of its atom's shortest bond, so a change in that bond at the face changes the value by that alone.", "The cut parts a slightly buckled plane of atoms, and a face that ends in the whole plane can have very different values.", "The cut breaks 7.5 Mn–O (2.25 Å) and 7.5 Sb–O (1.99 Å) bonds per nm², for the two new faces together.", "With a U, the d or f electrons at a face may have several states, and no other was sought.", "The slab is bare and stoichiometric. A learned potential (PET-OMat) chose its cut and starting positions, from which r²SCAN+U relaxed it, with its middle held. A reconstruction may have been missed.", "The values leave out spin–orbit coupling.", "The remaining notes are on the crystal's structure and ground state.", "A real form can lie above another if it is made at high pressure or temperature. DFT can also misrank two forms, as r²SCAN puts rutile above anatase, and hcp Co above bcc.", "In our tests on oxides of divalent Mn or Ni, the gap in r²SCAN with a U was mostly too narrow, by up to 1.8 eV.", "r²SCAN+U can choose the wrong magnetic order, or give one to a crystal that really has none."], "caution": "The crystal's structure or ground state is in some doubt; see the notes after the results.", "structure": {"cell": {"a": 5.219, "c": 4.66}, "sites": [["Mn", "1a", 0, 0, 0], ["Sb", "2d", "1/3", "2/3", 0.5], ["O", "6k", 0.3576, 0, 0.2698]], "relaxed_in": "r²SCAN+U (U = 1.7 eV on Mn)", "starting_structure": "a measured one from the Crystallography Open Database", "slab": {"atoms": 144, "thickness_A": 16.6, "surface_cell": {"a": 5.22, "b": 20.34, "gamma": 90.0}}}, "values": {"surface_energy_J_per_m2": 1.06, "ionisation_energy_eV": 7.27, "electron_affinity_eV": 5.21, "ionisation_energy_hse06_eV": 7.93, "electron_affinity_hse06_eV": 4.94, "gap_at_face_eV": 1.04, "filled_surface_states_above_valence_top_eV": 1.03, "tensile_surface_stress_averaged_over_directions_N_per_m": 0.9, "outer_atoms_move_out_from_slab_middle_A": {"O": 0.12}, "moment_within_spheres_of_topmost_atoms_μB": {"Mn": 4.15}, "their_moment_within_spheres_in_the_crystal_μB": {"Mn": 4.37}}, "ground_state": {"method": "r²SCAN+U", "program": "dft", "energy_above_hull_meV_per_atom": 27, "magnetic_order": "antiferromagnetic"}, "notes_on_the_results": {"notes": ["The remaining notes are on the crystal's structure and ground state.", "The crystal lies 27 meV per atom above another structure of this formula, a measured one (COD 1530956) in space group P321.", "In rougher runs, whose k-points may differ, another magnetic order has nearly the lowest one's energy, and a gap in r²SCAN+U that is about 0.3 eV narrower."]}, "run_times": {"this_property": ["The learned potential PET-OMat, first guess at the structure, which DFT may not use (18 atoms): 11 s on 4 vCPUs (AMD EPYC).", "The learned potential PET-OMat, screening and relaxations of candidate slabs, 4 runs: from 2.3 min (at most 96 atoms, 1 face) to 5.2 min (at most 200 atoms, 4 faces) on 16 vCPUs, summing to 15 min.", "r²SCAN+U relaxation in a fixed cell, 6 runs (spin-polarised, cell with vacuum): from 68 s (90 atoms, 4 k-points, 4 steps) to 3.1 min (144 atoms, 4 k-points, 5 steps) on 16 vCPUs (AMD EPYC), summing to 9.9 min.", "r²SCAN+U single point, 10 runs (spin-polarised): from 14 s (36 atoms, 36 k-points) to 1.7 min (144 atoms, 4 k-points, cell with vacuum) on 16 vCPUs (AMD EPYC), summing to 8.6 min.", "r²SCAN+U single point, 2 runs (18 atoms, spin-polarised): 23 s (48 k-points) and 28 s (64 k-points) on 4 vCPUs (AMD EPYC).", "r²SCAN+U single point with band energies, 3 runs (spin-polarised, cell with vacuum): from 3.1 min (108 atoms, 12 k-points, bands at 18 k-points) to 4.5 min (144 atoms, 4 k-points, bands at 14 k-points) on 16 vCPUs (AMD EPYC), summing to 12 min.", "r²SCAN+U single point with band energies (18 atoms, 48 k-points, bands at 1 k-point, spin-polarised): 16 s on 4 vCPUs (AMD EPYC).", "HSE06 single point (18 atoms, 48 k-points, spin-polarised): 16 s on 16 vCPUs (AMD EPYC).", "HSE06 single point, unfinished (72 atoms, 6 k-points, spin-polarised, cell with vacuum): 5.0 h on 16 vCPUs (AMD EPYC).", "HSE06 single point (72 atoms, 3 k-points, spin-polarised, cell with vacuum): 61 min on 16 vCPUs (AMD EPYC).", "HSE06 single point (90 atoms, 3 k-points, spin-polarised, cell with vacuum): 82 min on 32 vCPUs (AMD EPYC).", "Together these used 152 vCPU-hours.", "These runs were for 3 cuts of its faces together."]}}